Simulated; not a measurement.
{"formula": "CdCr2O4", "space_group": "Fd-3m", "property": "the optical frequencies, with the atoms that move in each", "method": {"name": "lattice dynamics at Γ, starting from the crystal as relaxed in r²SCAN+D4", "program": "our DFT code", "run_in": "r²SCAN+D4", "as_run": ["Our DFT code calculated the vibrations at Γ from displacements in r²SCAN+D4, for the relaxed crystal, in its magnetic order and averaged over that order's domains."], "in_general": "The harmonic frequencies at the zone centre of the primitive cell are calculated in the ground state's own method and magnetic order, for a metal or an insulator. They leave out the longitudinal shift, anharmonicity and the rest of the zone, so they can't show that a crystal is stable. Against 15 or more crystals' measurements, r²SCAN's and HSE06's highest frequency was typically 2 or 3% off, more if soft. Our DFT code gives the force constants, or VASP the forces on displaced atoms, from which our own scripts take them. The scripts impose the crystal's symmetry and the acoustic sum rule, and find the modes."}, "notes": ["Our DFT code calculated the vibrations at Γ from displacements in r²SCAN+D4, for the relaxed crystal, in its magnetic order and averaged over that order's domains."], "structure": {"origin_choice": 2, "cell": {"a": 8.582}, "sites": [["Cd", "8a", 0.125, 0.125, 0.125], ["Cr", "16d", 0.5, 0.5, 0.5], ["O", "32e", 0.2684, 0.2684, 0.2684]], "relaxed_in": "r²SCAN+D4", "starting_structure": "a measured one from the Crystallography Open Database"}, "values": {"lowest_optical_vibration_at_Γ_in_cm⁻¹": 133, "highest_vibration_at_Γ_without_the_longitudinal_shift_in_cm⁻¹": 697}, "notes_on_the_results": {"notes": ["Optical vibrations at Γ in cm⁻¹, each with the element that has the largest share of its kinetic energy: 133 (×3, 96% Cd), 147 (×3, 50% Cd), 198 (×3, 74% Cr), 297 (×2, 98% Cr), 356 (×3, 83% Cr), 404 (×3, 100% O), 423 (×3, 74% O), 443 (×2, 100% O), 448 (98% Cr), 457 (×2, 98% O), 458 (×3, 66% O), 497 (×3, 98% O), 600 (×3, 98% O), 605 (×3, 84% O), 667 (98% O), 697 (100% O). In a polar crystal these are the transverse frequencies.", "Each element's frequency in cm⁻¹, if one of its atoms moved in every primitive cell, all in step, with the other atoms held, as a root mean square over sites and directions: Cd 164, Cr 332 and O 493. The root mean square of all the frequencies at Γ, with the three acoustic ones as zero, is 417 cm⁻¹."]}, "run_times": {"this_calculation": ["Our DFT code, r²SCAN+D4 finite-difference Γ-point phonons with their ground state (28 atoms, 64 k-points, spin-polarised): 8.0 min on 16 vCPUs (AMD EPYC)."]}}